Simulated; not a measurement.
{"formula": "CaO", "space_group": "Fm-3m", "property": "the formation energy and the cohesive energy", "method": {"name": "the RPA on formation and cohesion, starting from the crystal as relaxed in r²SCAN", "program": "VASP 6.6.1", "as_run": ["VASP calculated the energy by the RPA, with exact exchange, on r²SCAN's orbitals, for the structure that r²SCAN relaxed, and moved no atom."], "by_quantity": ["formation energy, cohesive energy: RPA"], "in_general": "Exact exchange plus correlation in the random-phase approximation (RPA), on r²SCAN's orbitals, for the relaxed crystal, its elements and most free atoms, without vibrations. It takes metals and magnets. In our tests it missed 41 measured formation enthalpies by 0.05 eV per atom on average, and r²SCAN by 0.07. Twelve light insulators' cohesive energies were 0.1 to 0.4 eV per atom below the measurements in Goldzak et al. (2022). VASP gives the exchange and correlation energies. In a second check, our DFT code repeats them for the crystal and most elements, but no free atom. Our own scripts combine and extrapolate runs with several cutoffs, k-meshes, boxes and frozen cores.", "caveats": ["In our tests the RPA bound most nonmagnetic oxides and fluorides too weakly, usually by under 0.1 eV per atom, and at worst by about 0.2.", "The error is judged from the changes with the k-mesh and from tests against a second program. The cohesive energy's error also has an allowance for the free atoms, which is largest, and partly a guess, for an open d shell. Both errors leave out the RPA's own error.", "The RPA's orbitals, r²SCAN's and not PBEsol's, were chosen here partly because they matched measured energies and volumes slightly better, in tests that may have included this crystal."]}, "notes": ["VASP calculated the energy by the RPA, with exact exchange, on r²SCAN's orbitals, for the structure that r²SCAN relaxed, and moved no atom.", "The error is judged from the changes with the k-mesh and from tests against a second program. The cohesive energy's error also has an allowance for the free atoms, which is largest, and partly a guess, for an open d shell. Both errors leave out the RPA's own error. Between two forms of one formula the elements cancel, which usually leaves an error of 0.01 to 0.025 eV per atom. The calculations went as far as 125 k-points for CaO."], "structure": {"cell": {"a": 4.795}, "sites": [["Ca", "4a", 0, 0, 0], ["O", "4b", 0.5, 0.5, 0.5]], "relaxed_in": "r²SCAN", "starting_structure": "a measured one from the Crystallography Open Database"}, "values": {"formation_energy_by_the_RPA_in_eV_per_atom": -3.24, "cohesive_energy_by_the_RPA_in_eV_per_atom": 5.24}, "notes_on_the_results": {"notes": ["Formation energy by the RPA: −3.24 ± 0.03 eV per atom, from fcc Ca (space group Fm-3m) and O₂ molecules, whose energies were found beforehand. Solid Ca is as r²SCAN+rVV10 relaxed it.", "r²SCAN itself gives a formation energy of −3.219 eV per atom. In our tests the RPA bound most nonmagnetic oxides and fluorides too weakly, usually by under 0.1 eV per atom, and at worst by about 0.2.", "Cohesive energy by the RPA: 5.24 ± 0.05 eV per atom, from free atoms, without zero-point motion. For comparison, it gives 1.56 for fcc Ca and 2.46 for O₂ molecules, in eV per atom.", "r²SCAN itself gives a cohesive energy of 5.68 eV per atom. On the same structure as the RPA, exact exchange alone gives 3.4 eV per atom."], "on_the_method": {"uncertainty_of_the_calculation": {"formation energy": "0.03 eV per atom", "cohesive energy": "0.05 eV per atom"}}}, "run_times": {"this_calculation": ["Choice of k-meshes: 2 s on 4 vCPUs (AMD EPYC).", "VASP, r²SCAN ground state, 4 runs (2 atoms): from 11 s (3×3×3 k-mesh) to 15 s (5×5×5 k-mesh) on 16 vCPUs (AMD EPYC), summing to 52 s.", "VASP, RPA@r²SCAN total energy with its ground state (2 atoms, 4×4×4 k-mesh, 540 eV cutoff, all bands, 360 eV response cutoff): 78 s on 16 vCPUs (AMD EPYC).", "VASP, RPA@r²SCAN total energy at reduced cutoffs with its ground state, 2 runs (2 atoms, 400 eV cutoff, bands to 220 eV, 150 eV response cutoff): 28 s (4×4×4 k-mesh) and 44 s (5×5×5 k-mesh) on 16 vCPUs (AMD EPYC).", "Together these used 54 vCPU-minutes."]}}